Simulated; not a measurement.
{"subject": "Segregation of C as an interstitial to the coincidence interface of Si-terminated CoSi2(111) with Ti(0001)", "series": ["Guests as interstitials at the coincidence interface of Si-terminated CoSi2(111) with Ti(0001), in which the guest changes", "C as an interstitial at the interfaces of CoSi2 (fluorite), in which the other material or the faces that meet changes"], "method": "Plane-wave PAW r²SCAN, at a cutoff of 510 eV, with no spin–orbit coupling, zero-point energy or entropy. The periodic cell has 153 sites and one guest for every 0.86 nm² of the interface, 9.9 Å from its images. Its size is fixed, and its second interface, whose atoms are held, is 15.2 Å away across the CoSi2. The learned potential PET-MAD proposed forms at the interface from 66 starts. r²SCAN relaxed 3 of those forms, mostly the likeliest to be lowest. The perfect crystal, in a cell of 96 sites, was searched likewise. The potential also started the guest on the host's sites, with that atom pushed into a hole or onto the face, and in further holes. Forms that DFT found lower from those are included. Throughout, the perfect crystal included, the guest is an added atom. It may prefer another sort of site, which isn't compared here. A guest beside a vacancy wasn't tried, and a large one may lie lower there. Nor was it tried on the sites of the Ti or inside that, where it may lie lower. Relaxations ran to 0.015 eV/Å, looser than the program's default, on 4 k-points with a Gaussian smearing of 0.25 eV. Each energy is a single point on 30 k-points, at a smearing of 0.15 eV, with a search for lower electronic states, extrapolated to no smearing. In those the program solves a few k-points and interpolates to the rest, which isn't its default, and the search's trials take a coarser mesh. The other cells' meshes are about as dense. The other methods are such single points on r²SCAN's lowest structures, scaled to their own volume of CoSi2: PBEsol (390 eV, lengths × 0.9993) and RPBE (390 eV, lengths × 1.0144). Neighbours are an element's atoms up to 1.25 times as far as its nearest. A Bader charge is left out where the program warned that the basins are ill-defined. A segregation energy is a form's energy less that of the guest's lowest form in the perfect crystal, so a negative one means that the interface binds it. Whether the guest would dissolve or precipitate isn't tested.", "known_errors": "In our tests on 6 cases at interfaces, twice the area moved the lowest segregation energy by 0.04 eV on average (8% of the mean size, and at most 0.11 eV), and the change in the work of separation by 0.07 eV on average (8% of the mean size, and at most 0.18 eV). Harder searches on other potentials found a form over 0.05 eV lower, in the bulk or at the interface, in none of 20 random cases, and on the faces in 4 of 20. None of those tests had a compound wire or SiO2. An added guest in a conducting compound has many forms. ", "lab_check": "Too few measurements could be compared to pass or fail our segregation energies at interfaces. Against the only one, a loosely measured enthalpy at Al's interface with Al₂O₃, r²SCAN bound the guest too weakly, by 57% of the measured size.", "clean_interface": {"method": "r²SCAN", "surface_cells_of_wire_and_partner": [7, 12], "angle_between_their_shortest_lattice_vectors_deg": 10.9, "wire_strain_percent": 0, "partner_principal_strains_percent": [-2.2, -2.2], "wire_thickness_A": 15.2, "partner_thickness_A": 9.3, "wire_atoms_in_a_full_layer": 21, "wire_atoms_added_at_the_interface": 0, "wires_outer_layers": [{"atoms": 21, "spacing_from_the_partners_first_layer_A": 2.54}], "pairs_across_the_interface": {"Co-Ti": {"shortest_A": 2.64, "within_3.43_A": {"pairs_per_nm2": 22.2, "mean_A": 2.83}}, "Si-Ti": {"shortest_A": 2.46, "within_3.25_A": {"pairs_per_nm2": 37.4, "mean_A": 2.69}}}, "a_layer_of_the_wire": "It has 3 planes, over which its values are means. The outermost plane is 1.81 Å from the partner's first layer.", "work_of_separation_J_m2": 4.07, "work_of_parting_one_layer_within_the_wire_J_m2": 3.36, "partner": "Every layer of it has distorted, by 0.51 to 0.93 Å.", "doubts": ["Some of these results are doubtful; see the notes after them."], "found_by": "learned potentials' searches over translations and the number of the wire's formula units, with the lowest forms relaxed in r²SCAN. The orientation and termination were chosen, and the interface was kept sharp.", "notes_on_the_results": {"doubts": ["It has an electronic state 0.18 eV a cell below the one in which it was relaxed."]}}, "doubts": ["Some of these results are doubtful; see the notes after them."], "in_the_perfect_crystal": [{"form": "on a site of Co, whose atom it has pushed into a hole", "r²SCAN": {"site_without_the_guest": {"neighbours": "8 Si at a mean 2.30 Å", "Voronoi_volume_A3": 10.6}, "guest_to_the_pushed_atom_A": 4.67, "guest_to_neighbours_A": {"Si": [2.11, 2.12, 2.13, 2.13, 2.23, 2.56, 2.57, 2.62]}, "guest_Voronoi_volume_A3": 10.4, "largest_move_of_the_host_but_for_the_pushed_atom_A": 0.26, "guest_Bader_charge_e": -2.26}}, {"form": "interstitial", "r²SCAN": {"nearest_site_of_the_clean_cell_A": 1.33, "guest_to_neighbours_A": {"Si": [1.74, 1.74], "Co": [1.81, 1.82]}, "guest_Voronoi_volume_A3": 10.2, "largest_move_of_the_host_A": 0.41, "guest_Bader_charge_e": -2.05, "above_the_lowest_eV": 0.9}}], "at_the_interface": [{"form": "interstitial, 1.6 Å from the plane, towards the Ti", "such_places_per_nm2": 3.5, "r²SCAN": {"nearest_site_of_the_clean_cell_A": 1.34, "guest_to_neighbours_A": {"Ti": [2.1, 2.1, 2.1, 2.11, 2.14, 2.15]}, "guest_Voronoi_volume_A3": 9.5, "largest_move_of_the_host_A": 0.88, "segregation_energy_eV": -4.46}}, {"form": "interstitial, 0.8 Å from the plane, towards the Ti", "such_places_per_nm2": 3.5, "r²SCAN": {"nearest_site_of_the_clean_cell_A": 1.7, "guest_to_neighbours_A": {"Si": [1.89], "Ti": [2.08, 2.09, 2.11, 2.11, 2.14]}, "guest_Voronoi_volume_A3": 9.2, "largest_move_of_the_host_A": 0.56, "guest_Bader_charge_e": -2.35, "segregation_energy_eV": -3.42}}], "lowest_form": {"segregation_energy_eV": {"r²SCAN": -4.46, "PBEsol": -4.15, "RPBE": -4.19}, "agreement": "The methods agree on the sign. In r²SCAN, PBEsol and RPBE the interface binds the guest. They span 0.31 eV, or 7% of the largest."}, "cohesion": {"method": "The cell is parted between its two materials by 13 Å of vacuum, with a dipole correction, and relaxed. The change in the work of separation is the guest's energy on the faces less that in its lowest form at the interface (Rice and Wang's measure), so a positive one strengthens it and a negative one embrittles it. This is ideal brittle parting, with no plasticity, and it matters only as far as the guest gathers there. r²SCAN relaxed 6 of the potential's forms on the faces. The two materials stay joined at the cell's second interface.", "lab_check": "This sort missed its lab check, of the sign of a guest's effect on adhesion. With the guest in the lowest form that counted on either face, r²SCAN (in some cases r²SCAN+rVV10) had the right sign in 12 of 13 cases where it lowers a measured adhesion, and in 6 of 11 where it raises one (3 of 11 before we found values on oxides' faces unsound, and stopped counting them). With the guest kept on the wire's face those were 9 of 13 and 9 of 11. Most of the measurements are loose, and a bare face can be far more reactive than a real one.", "doubts": ["Some of these results are doubtful; see the notes after them."], "with_the_guest_on_the_face_of_the_wire": {"form": "added, 0.3 Å beyond the outermost plane of the face of CoSi2, near a site of Co, whose atom it has pushed out", "r²SCAN": {"site_without_the_guest": {"neighbours": "7 Si at a mean 2.29 Å"}, "guest_to_the_pushed_atom_A": 3.37, "guest_off_that_site_A": 0.95, "guest_to_neighbours_A": {"Si": [1.89, 1.9, 1.93]}, "largest_move_of_the_host_but_for_the_pushed_atom_A": 0.38, "guest_Bader_charge_e": -2.26, "change_in_work_function_eV": -0.14}, "change_in_work_of_separation_eV_per_guest": {"r²SCAN": 3.39, "PBEsol": 3.24, "RPBE": 3.13}}, "with_the_guest_on_the_face_of_the_other_material": {"form": "added, 1.0 Å beneath the outermost plane of the face of Ti", "r²SCAN": {"guest_to_neighbours_A": {"Ti": [2.03, 2.05, 2.06, 2.07, 2.07, 2.08]}, "guest_Voronoi_volume_A3": 8.7, "largest_move_of_the_host_A": 0.28, "change_in_work_function_eV": -0.04, "segregation_energy_eV": -3.94}}, "notes_on_the_results": {"doubts": ["In r²SCAN, PBEsol and RPBE, on the faces, the cell without the guest is magnetic, and the guest can change its moments.", "The clean CoSi2 parts more easily within itself, so this isn't where the joint would break, and its own atoms may also gain by staying on the other face."]}}, "structure": {"about": "The lowest form at the interface, relaxed in r²SCAN, in Å, from the guest outwards. The interface is normal to z.", "cell": [[9.396, 3.255, 0.0], [-7.517, 6.51, 0.0], [0.0, 0.0, 24.549]], "atoms": "C 0.00 0.00 0.00; Ti 0.34 1.56 1.36; Ti -1.55 -0.80 1.17; Ti -1.40 1.03 -1.19; Ti 1.37 -1.01 1.25; Ti 1.44 0.94 -1.26; Ti -0.10 -1.76 -1.23; Co 0.01 0.09 -3.39; Si 1.91 -1.04 -2.69; Si -1.88 -0.87 -2.83; Ti -0.15 -3.36 1.29; Ti -2.53 2.00 1.68; Si -0.04 2.28 -2.89; Ti 0.67 3.55 -0.78; Ti 2.52 -2.70 -0.58; Ti -3.77 0.71 -0.34; Ti 3.84 -0.39 -0.64; Ti -1.02 0.86 3.68; Ti 3.54 2.05 0.21; Ti -0.13 -1.85 3.69; Ti 3.18 1.12 2.48; Ti -3.57 -1.90 -1.38; Ti -2.24 3.65 -0.60; Ti -0.63 4.06 1.68; Ti 1.78 0.12 4.10; Ti 2.07 3.73 1.65; Si -0.06 -2.09 -4.14; Si 1.88 1.23 -4.14; Si -1.97 1.24 -4.13; Co 1.72 -3.19 -3.15; Ti 4.20 -1.63 1.71; Co -2.00 -3.05 -3.26; Si -0.30 -4.19 -2.50; Co 3.72 0.17 -3.21; Si 3.64 2.29 -2.45; Co -3.83 0.20 -3.14; Ti -4.48 -0.11 2.27; Co 1.83 3.38 -3.25; Co -1.92 3.36 -3.23; Si -3.82 2.34 -2.44; Ti 2.61 -2.46 3.66; Ti -2.93 -1.25 4.02; Ti 0.84 2.97 4.19; Ti -1.99 -3.87 3.53; Si -0.06 0.15 -5.66; Ti -2.07 3.51 3.97; Si 3.70 -2.07 -4.04; Ti -5.17 2.32 1.62; Ti -3.84 1.43 4.35; Si -3.87 -1.98 -4.10; Ti 5.78 0.62 1.51; Si -0.07 4.53 -4.10; Ti -1.04 -0.60 6.07; Si 5.59 -0.99 -2.57; Ti -6.03 1.31 -1.19; Ti 4.67 -0.28 4.21; Ti 1.48 -1.82 6.07; Ti 1.00 1.09 6.42; Si 1.80 -3.12 -5.54; Ti 3.62 2.45 5.04; Si -1.97 -3.09 -5.60; Si 3.69 0.16 -5.58; Co -0.07 -2.03 -6.38; Si -3.85 0.17 -5.55; Co 1.82 1.25 -6.39; Ti -1.83 1.95 6.22; Co -1.97 1.25 -6.36; Si 1.81 3.42 -5.58; Si -1.96 3.42 -5.60; Ti -0.84 -3.39 6.07; Si -5.70 1.22 -4.07; Ti 7.20 -0.64 -0.45; Si 1.80 -0.93 -7.13; Si -1.96 -0.92 -7.13; Si -0.09 2.34 -7.13; Co 3.67 -2.01 -6.31; Ti -3.32 -2.47 6.42; Co -3.84 -1.99 -6.35; Co -0.09 4.51 -6.35; Ti 4.09 -2.41 6.22; Ti 3.56 0.28 7.02; Ti -3.90 0.15 7.02; Ti 1.83 3.53 7.02; Ti -6.82 1.89 3.95; Si -0.08 -4.19 -7.13; Si 3.68 2.34 -7.14; Si -3.85 2.34 -7.13; Si 1.64 -0.74 8.36; Co -5.71 1.25 -6.34; Si -0.20 2.45 8.30; Si -2.06 -1.00 8.36; Ti -5.59 2.08 6.42; Si -0.10 -1.99 -8.67; Si 1.78 1.27 -8.68; Si -1.98 1.27 -8.67; Si 5.55 -0.92 -7.12; Co -0.13 -1.94 8.90; Co -2.00 1.23 8.88; Co 1.72 1.42 8.99; Si 0.02 -4.07 8.36; Ti 6.75 -2.10 6.22; Si -3.81 2.44 8.30; Si 3.63 2.40 8.39; Si 3.66 -1.99 -8.64; Co 1.78 -0.90 -9.42; Co -1.98 -0.90 -9.42; Si -3.86 -1.99 -8.65; Co -0.11 2.36 -9.43; Co 3.54 -1.90 8.88; Si -0.13 0.24 9.80; Si 5.50 -0.94 8.30; Co -3.97 -2.01 8.99; Si -0.10 0.19 -10.19; Co -0.10 -4.16 -9.42; Co 3.66 2.36 -9.43; Si 1.76 -3.03 9.80; Si -5.73 1.27 -8.65; Co -3.86 2.36 -9.43; Si -2.02 -3.03 9.80; Si 3.57 0.22 9.83; Si -2.01 3.49 9.73; Si -3.85 0.18 9.83; Si 1.77 3.55 9.83; Co -5.67 1.29 8.99; Si 1.78 -3.06 -10.19; Si 3.66 0.19 -10.18; Si -1.98 -3.07 -10.19; Si -3.85 0.19 -10.18; Si 1.78 3.45 -10.18; Co 5.53 -0.90 -9.42; Si -1.98 3.45 -10.22; Si -0.12 -1.95 11.26; Si -1.99 1.29 11.26; Si 1.75 1.32 11.31; Si 7.42 -1.99 -8.66; Co 7.46 -1.88 8.88; Si 1.75 -0.88 -11.71; Si -1.98 -0.88 -11.71; Si -0.12 2.38 -11.73; Si 3.63 -1.95 11.26; Co -0.12 0.21 12.06; Si -3.89 -1.97 11.31; Si -0.11 -4.12 -11.71; Si 3.64 2.38 -11.72; Co 1.76 -3.04 12.06; Si -3.87 2.39 -11.73; Co -1.99 -3.04 12.06; Co 3.63 0.20 12.07; Co -2.00 3.47 11.99; Co -3.85 0.21 12.07; Co 1.76 3.49 12.07; Si -5.73 1.30 11.31; Si 5.52 -0.88 -11.72; Si 7.40 -1.94 11.26"}, "notes_on_the_results": {"doubts": ["In a form that counts in the perfect crystal, the pushed Co atom lies 4.7 Å from the guest. So they're nearly two separate defects, which in our tests of CoSi2 gained nothing by parting further.", "In its lowest form at the interface the guest has slipped into or just under the first layer of the Ti, and deeper places there may be lower still.", "In r²SCAN, at the interface, the cell without the guest is magnetic, which may be an artefact."]}, "run_times": ["relaxations with the learned potential PET-MAD, which propose the guest's sites, 4 runs (96 to 153 atoms): 152 to 472 s each on 16 vCPUs (AMD EPYC, Intel Xeon).", "r²SCAN relaxation, 13 runs (96 to 154 atoms): 70 to 882 s each on 8 vCPUs (AMD EPYC, Intel Xeon).", "r²SCAN single point, with a search for lower electronic states, in the DFT code, 3 runs (96 to 97 atoms): 339 to 477 s each on 8 vCPUs (AMD EPYC).", "PBEsol stresses of the perfect crystal, for its lattice, in the DFT code (3 atoms): 6 s on 16 vCPUs (AMD EPYC).", "PBEsol single point, with a search for lower electronic states, in the DFT code, 2 runs (96 to 97 atoms): 151 to 176 s each on 8 vCPUs (AMD EPYC).", "RPBE stresses of the perfect crystal, for its lattice, in the DFT code (3 atoms): 6 s on 16 vCPUs (AMD EPYC).", "RPBE single point, with a search for lower electronic states, in the DFT code, 2 runs (96 to 97 atoms): 135 to 163 s each on 8 vCPUs (AMD EPYC).", "r²SCAN single point, with a search for lower electronic states, in the DFT code (153 atoms): 7,226 s on 16 vCPUs (AMD EPYC).", "r²SCAN single point, with a search for lower electronic states, in the DFT code, 4 runs (154 atoms): 67 to 323 s each on one H100.", "PBEsol single point, with a search for lower electronic states, in the DFT code, 3 runs (154 atoms): 23 to 42 s each on one H100.", "PBEsol single point, with a search for lower electronic states, in the DFT code, 2 runs (153 atoms): 17 to 31 s each on one H200.", "RPBE single point, with a search for lower electronic states, in the DFT code, 3 runs (154 atoms): 33 to 36 s each on one H100.", "RPBE single point, with a search for lower electronic states, in the DFT code, 2 runs (153 atoms): 24 to 29 s each on one H200.", "r²SCAN relaxation (153 atoms): 25 s on one H200.", "r²SCAN relaxation, 12 runs (153 to 154 atoms): 34 to 179 s each on one H100.", "r²SCAN single point, with a search for lower electronic states, in the DFT code (153 atoms): 63 s on one H200."]}